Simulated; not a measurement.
{"formula": "Tm5Ir4Ge10", "space_group": "P4/mbm", "property": "electric field gradients and quadrupole couplings", "method": {"name": "r²SCAN", "program": "our DFT code", "known_error": "These runs use's own PAW data, which differ from the ground state's."}, "notes": ["The gradients are for atoms at rest. Vzz is the tensor's principal value of largest size. A coupling is the size of eQVzz/h, for the isotope's tabulated quadrupole moment Q (Stone, IAEA, INDC(NDS)-0833, 2021). A site's number counts its element's sites in the structure's order.", "Spin–orbit coupling is left out, which can move the gradients at and beside Ir. In our tests it moved some heavy elements' by next to nothing, and Bi's in Bi₂Se₃ by over half.", "In our tests on five metals of lanthanides with 4f in the core, each relaxed in both codes, our DFT code's and VASP's gradients at atoms other than the lanthanide and Pt differed by up to a quarter, and small ones and their asymmetries by more.", "Any hyperfine field from the 4f moments of Tm is left out.", "The remaining notes are on the crystal's structure and ground state.", "Tm is calculated as trivalent, with its 4f electrons held in the core, so their moment and levels are left out. Its PAW file is pslibrary's, regenerated with an added f projector that was set by agreement with VASP.", "The ground state's values with spin–orbit coupling are our DFT code's without it, plus the changes that VASP finds in r²SCAN, since our DFT code can't add it with our PAW files that hold 4f electrons in the core."], "caution": "Some of these results are doubtful; see the notes after them.", "structure": {"cell": {"a": 12.879, "c": 4.271}, "sites": [["Tm", "2a", 0, 0, 0], ["Tm", "4h", 0.1155, 0.6155, 0.5], ["Tm", "4h", 0.3273, 0.8273, 0.5], ["Ir", "8i", 0.0193, 0.246, 0], ["Ge", "4g", 0.4331, 0.9331, 0], ["Ge", "8i", 0.1647, 0.7997, 0], ["Ge", "8j", 0.0063, 0.1546, 0.5]], "relaxed_in": "r²SCAN", "starting_structure": "a calculated one from the Materials Project"}, "values": {"sites": {"Tm1": {"Vzz_1e21_V_per_m2": null}, "Tm2": {"Vzz_1e21_V_per_m2": null}, "Tm3": {"Vzz_1e21_V_per_m2": null}, "Ir": {"Vzz_1e21_V_per_m2": -9.53, "asymmetry": 0.71, "Vzz_axis": "at right angles to c", "isotope": "191Ir", "quadrupole_coupling_size_MHz": 188, "highest_NQR_line_MHz": 102}, "Ge1": {"Vzz_1e21_V_per_m2": -4.83, "asymmetry": 0.15, "isotope": "73Ge", "quadrupole_coupling_size_MHz": 22.9, "highest_NQR_line_MHz": 3.81}, "Ge2": {"Vzz_1e21_V_per_m2": -11.2, "asymmetry": 0.06, "isotope": "73Ge", "quadrupole_coupling_size_MHz": 53.3, "highest_NQR_line_MHz": 8.87}, "Ge3": {"Vzz_1e21_V_per_m2": 16.0, "asymmetry": 0.43, "isotope": "73Ge", "quadrupole_coupling_size_MHz": 75.8, "highest_NQR_line_MHz": 12.4}}}, "ground_state": {"method": "r²SCAN", "program": "our DFT code", "energy_above_hull_meV_per_atom": 0, "magnetic_order_without_4f_moments": "none"}, "notes_on_the_results": {"notes": ["In 10²¹ V/m², Vzz comes out as +10.1 (asymmetry 0.00) at Tm1, −7.15 (asymmetry 0.93) at Tm2 and +9.27 (asymmetry 0.16) at Tm3. That isn't given as a value, since the 4f electrons are frozen as a round shell, which leaves out their own gradient.", "By Löwdin's projections in our DFT code, Ir's d orbitals hold 8.08 electrons, and dxy + dx²−y² − (dxz + dyz)/2 − dz² is −0.06, with z along the axis of Vzz. These counts move charge from anions to cations, so they compare only between sites with like neighbours, and to about 0.03 electron. A positive imbalance makes Vzz more positive, but uneven p orbitals, which aren't counted, often outweigh it.", "The gradient at Ir is less sure than the known error says.", "At Ge1, Ge2 and Ge3, a coarser mesh of k-points may change the gradient by up to a quarter, or by 0.04 × 10²¹ V/m² where it is small.", "Where the asymmetry is near 1, Vzz's sign and axis say little."]}, "run_times": {"this_property": ["Our DFT code, r²SCAN single point with electric field gradients (38 atoms, 144 k-points): 3.8 min on 4 vCPUs (Intel Xeon).", "Our DFT code, r²SCAN single point with electric field gradients on a coarser k-mesh as a check (38 atoms, 80 k-points): 2.7 min on 4 vCPUs (Intel Xeon).", "Our DFT code, r²SCAN single point (38 atoms, 126 k-points): 67 s on 16 vCPUs (Intel Xeon).", "Together these used 44 vCPU-minutes."]}}